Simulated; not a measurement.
{"formula": "CuScSnS3", "space_group": "Pnma", "property": "effective masses", "method": {"name": "r²SCAN without spin–orbit coupling or phonons, as the bare bands' conductivity masses, averaged over each edge's carriers at 300 K", "program": "The DFT code and BoltzTraP2 26.3.1", "known_error": "In our tests against HSE06 with spin–orbit coupling, r²SCAN's mean masses were 8% off for the electrons of 12 semiconductors and 13% off for the holes of nine, which were mostly too light."}, "notes": ["A carrier's mass is the harmonic mean over directions.", "The distance to the next band is the least at one k-point, among the states within 0.1 eV of the edge.", "Coordinates of k are in the reciprocal axes of the conventional cell.", "The remaining notes are on the crystal's structure and ground state.", "r²SCAN puts Cu's and Ag's filled d levels too high, so such a compound's gap is typically 0.6 to 1.1 eV too narrow, and can close."], "values": {"electron_mass_mₑ": 1.1, "electron_masses_by_direction_mₑ": {"along b": 0.62, "along a": 1.8, "along c": 2.2}, "electron_density_of_states_mass_mₑ": 2.8, "effective_density_of_conduction_states_at_300_K_per_cm3": 1.2e+20, "conduction_bottom_at": "zone-boundary point k = (0, 0.5, 0.5)", "distance_to_the_next_conduction_band_eV": 0.0, "hole_mass_mₑ": 1.8, "hole_masses_by_direction_mₑ": {"along b": 1.1, "along c": 2.3, "along a": 2.6}, "hole_density_of_states_mass_mₑ": 2.1, "effective_density_of_valence_states_at_300_K_per_cm3": 7.4e+19, "valence_top_at": "Γ", "distance_to_the_next_valence_band_eV": 0.0}, "structure": {"cell": {"a": 9.533, "b": 3.777, "c": 13.954}, "sites": [["Cu", "4c", 0.1501, 0.25, 0.1312], ["Sc", "4c", 0.3425, 0.25, 0.4548], ["Sn", "4c", 0.4561, 0.25, 0.8427], ["S", "4c", 0.2196, 0.25, 0.2888], ["S", "4c", 0.3211, 0.25, 0.0128], ["S", "4c", 0.4881, 0.25, 0.6099]], "relaxed_in": "r²SCAN", "starting_structure": "a calculated one from the Open Quantum Materials Database"}, "ground_state": {"method": "r²SCAN", "program": "dft", "energy_above_hull_meV_per_atom": 14, "magnetic_order": "none"}, "notes_on_the_results": {"notes": ["Two bands meet at the conduction bottom, to within 5 meV."]}, "run_times": {"this_property": ["r²SCAN single point with band energies, 6 runs (24 atoms, 20 k-points): from 13 s (bands at 21 k-points) to 58 s (bands at 320 k-points) on 16 vCPUs (AMD EPYC), summing to 3.4 min.", "BoltzTraP2, band interpolation and Boltzmann transport (24 atoms, 12 bands, 521 irreducible k-points): 25 s on 4 vCPUs (AMD EPYC).", "Together these used 57 vCPU-minutes."]}}